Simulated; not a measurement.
{"title": "Zn dissolved in NiSi₂", "series": ["Guests in NiSi₂, between the sites", "Guests in NiSi₂, on the Ni site", "Guests in NiSi₂, on the Si site", "Zn in silicides, between the sites", "Zn in silicides, on a metal's site", "Zn in silicides, on a non-metal's site"], "method": "Plane-wave PAW DFT in our DFT code, in a neutral periodic cell of the ideal crystal, of fixed size, at 0 K, with no zero-point energy or spin–orbit coupling. The learned potential PET-MAD-S 1.6 proposed starting structures, and gives none of the values. r²SCAN relaxed them with quicker settings: a 2×2×2 k-mesh, a smearing of 0.2 eV, coarser grids, larger cores for a host's late metals, and plane waves that fade out around 390 eV. r²SCAN's energies are single points at those structures, on a 5×5×5 mesh (interpolated from a coarser one) with that cutoff at 510 eV and a search for lower electronic and magnetic states, and are extrapolated from a smearing of 0.1 eV to none. PBEsol, RPBE and optB86b-vdW gave single points on the coarse mesh, with spin only where r²SCAN has moments and with those structures stretched to each one's own lattice, and take r²SCAN's correction for the mesh.", "definitions": "A solution energy is that of putting one guest atom in the crystal, and is positive where that costs energy. The guest comes from hexagonal close-packed Zn. A removed host atom goes to a reservoir at either of two limits. Each is where the host meets that pure element (face-centred cubic Ni; diamond-cubic Si) or, if that comes first, where the other element's vacancies cost nothing. Each method has its own limits, which are named as in r²SCAN. These are outer bounds, which ignore antisites, the host's other compounds and any that the guest would form. A relaxation volume is by how much the defect would swell a free crystal, from the cell's pressure. The strain energy is roughly what that swelling would take off the solution energy, and hasn't been taken off. A route's highest saddle includes the making of any vacancy, and so is its activation energy in equilibrium, along its easiest direction. Routes and sites that aren't listed aren't compared, and may be lower.", "known_errors": "These solution energies haven't been checked against measurements. Interstitials' barriers in compounds haven't been checked against measurements. In compounds, activation energies were on average 51% off the measured ones, and 9 of 10 were too high. That misses our mark for the values. In tests, a final mesh 1.6 times as dense moved 9 solution energies by 0.03 eV on average (0.9% of their size, and 0.06 eV at most). Cells of twice the size moved 15 solution energies by 0.05 eV on average (1.4% of their size, and 0.19 eV at most). VASP in our DFT code's place moved 9 solution energies by 0.01 eV on average (0.3% of their size, and 0.03 eV at most).", "doubts": ["Some of these results are doubtful; see the notes after them."], "host": {"name": "NiSi₂", "structure": "fluorite", "space_group": "Fm-3m (225)", "r²SCAN lattice constants, Å": [5.386, 5.386, 5.386], "r²SCAN bulk modulus, GPa": 161, "supercell": "192 sites, at least 15.23 Å from their images", "formation energy, eV per atom": {"r²SCAN": -0.35, "PBEsol": -0.45, "RPBE": -0.31, "optB86b-vdW": -0.33}, "r²SCAN mean Bader charges, e": {"Ni": -0.97, "Si": 0.49}, "r²SCAN chemical potentials, in eV from the pure elements'": {"Ni-rich (where Si vacancies cost nothing)": {"Ni": -0.71, "Si": -0.17}, "Si-rich": {"Ni": -1.05, "Si": 0.0}}}, "sites": {"on the Ni site": {"solution energy, eV": {"against pure Ni": {"r²SCAN": 3.38, "PBEsol": 3.15, "RPBE": 2.92, "optB86b-vdW": 2.96}, "Ni-rich (where Si vacancies cost nothing)": {"r²SCAN": 2.67, "PBEsol": 3.15, "RPBE": 2.92, "optB86b-vdW": 2.96}, "Si-rich": {"r²SCAN": 2.33, "PBEsol": 1.79, "RPBE": 1.98, "optB86b-vdW": 1.98}}, "agreement": "r²SCAN, PBEsol, RPBE and optB86b-vdW put its value against pure Ni from 2.92 to 3.38 eV, a spread of 14% of r²SCAN's value.", "in r²SCAN": {"guest's nearest atoms' distances, Å": {"Si": [2.44, 2.44, 2.44, 2.44, 2.44, 2.44, 2.44, 2.44]}, "guest's Bader charge, e": -0.17, "guest's Bader volume, Å³": 12.5, "guest's moment, μB": 0.0, "relaxation volume, Å³": 11.4, "those distances in the perfect crystal, Å": {"Si": [2.33, 2.33, 2.33, 2.33, 2.33, 2.33, 2.33, 2.33]}, "guest's distance from the site, Å": 0.0, "largest move of a host atom, Å": 0.11, "strain energy of the fixed cell, eV": 0.03, "atoms around the guest (x y z from it, Å)": "Si -1.41 -1.41 -1.41; Si 1.41 1.41 1.41; Si -1.41 -1.41 1.41; Si 1.41 -1.41 1.41; Si -1.41 1.41 1.41; Si 1.41 -1.41 -1.41; Si -1.41 1.41 -1.41; Si 1.41 1.41 -1.41"}}, "on the Si site": {"solution energy, eV": {"against pure Si": {"r²SCAN": -0.61, "PBEsol": -0.27, "RPBE": -0.28, "optB86b-vdW": -0.37}, "Ni-rich (where Si vacancies cost nothing)": {"r²SCAN": -0.78, "PBEsol": -0.95, "RPBE": -0.75, "optB86b-vdW": -0.86}, "Si-rich": {"r²SCAN": -0.61, "PBEsol": -0.27, "RPBE": -0.28, "optB86b-vdW": -0.37}}, "agreement": "r²SCAN, PBEsol, RPBE and optB86b-vdW put its value against pure Si from -0.61 to -0.27 eV, a spread of 56% of r²SCAN's value.", "in r²SCAN": {"guest's nearest atoms' distances, Å": {"Ni": [2.43, 2.43, 2.43, 2.43], "Si": [2.66, 2.66, 2.66, 2.66, 2.66, 2.66]}, "guest's Bader charge, e": 0.39, "guest's Bader volume, Å³": 11.8, "guest's moment, μB": 0.0, "relaxation volume, Å³": -1.7, "those distances in the perfect crystal, Å": {"Ni": [2.33, 2.33, 2.33, 2.33], "Si": [2.69, 2.69, 2.69, 2.69, 2.69, 2.69]}, "guest's distance from the site, Å": 0.0, "largest move of a host atom, Å": 0.1, "strain energy of the fixed cell, eV": 0.0, "atoms around the guest (x y z from it, Å)": "Ni 1.40 -1.40 1.40; Ni -1.40 1.40 1.40; Ni 1.40 1.40 -1.40; Ni -1.40 -1.40 -1.40; Si 0.00 0.00 -2.66; Si 0.00 -2.66 0.00; Si -2.66 0.00 0.00; Si 2.66 0.00 0.00; Si 0.00 0.00 2.66; Si 0.00 2.66 0.00"}}, "added, as an interstitial": {"solution energy, eV": {"r²SCAN": 3.84, "PBEsol": 3.34, "RPBE": 3.2, "optB86b-vdW": 3.33}, "agreement": "r²SCAN, PBEsol, RPBE and optB86b-vdW put it from 3.20 to 3.84 eV, a spread of 17% of r²SCAN's value.", "in r²SCAN": {"form": "The guest is on a site of Si, 0.34 Å from its centre. An atom of Si lies off the sites, 2.28 Å from the guest.", "guest's nearest atoms' distances, Å": {"Ni": [2.25, 2.51, 2.51, 2.51], "Si": [2.28, 2.5, 2.5, 2.5]}, "guest's Bader charge, e": 0.24, "guest's Bader volume, Å³": 11.8, "guest's moment, μB": 0.0, "relaxation volume, Å³": 16.2, "atoms around the guest (x y z from it, Å)": "Ni -1.30 -1.30 -1.30; Si 1.31 1.32 1.31; Si 0.18 -2.49 0.18; Si 0.18 0.18 -2.49; Si -2.49 0.18 0.18; Ni -1.12 1.59 1.59; Ni 1.59 -1.12 1.59; Ni 1.59 1.59 -1.12; Si 0.13 0.14 3.05; Si 3.05 0.14 0.14; Si 0.13 3.05 0.14", "strain energy of the fixed cell, eV": 0.05}}}, "compared": {"Ni-rich (where Si vacancies cost nothing)": {"lowest of these sites": {"r²SCAN": "Si site", "PBEsol": "Si site", "RPBE": "Si site", "optB86b-vdW": "Si site"}, "each route's highest saddle over the guest on its lowest site, eV": {"as an interstitial": {"r²SCAN": 5.78, "PBEsol": 5.37, "RPBE": 4.98, "optB86b-vdW": 5.2}, "by Si vacancies": {"r²SCAN": 1.56, "PBEsol": 1.49, "RPBE": 1.52, "optB86b-vdW": 1.46}}, "lowest of these routes": {"r²SCAN": "by Si vacancies", "PBEsol": "by Si vacancies", "RPBE": "by Si vacancies", "optB86b-vdW": "by Si vacancies"}}, "Si-rich": {"lowest of these sites": {"r²SCAN": "Si site", "PBEsol": "Si site", "RPBE": "Si site", "optB86b-vdW": "Si site"}, "each route's highest saddle over the guest on its lowest site, eV": {"as an interstitial": {"r²SCAN": 5.61, "PBEsol": 4.69, "RPBE": 4.51, "optB86b-vdW": 4.7}, "by Si vacancies": {"r²SCAN": 1.73, "PBEsol": 2.17, "RPBE": 1.99, "optB86b-vdW": 1.95}}, "lowest of these routes": {"r²SCAN": "by Si vacancies", "PBEsol": "by Si vacancies", "RPBE": "by Si vacancies", "optB86b-vdW": "by Si vacancies"}}}, "notes_on_the_results": {"doubts": ["The route by Si vacancies has doubts, which its own record lists."]}, "run_times": ["r²SCAN relaxation of the perfect supercell, in our DFT code (192 atoms): 103 s on 16 vCPUs (AMD EPYC).", "r²SCAN single points at the full cutoff, on the fine mesh with a search for lower electronic states, and on the coarse mesh, in our DFT code, 6 runs (192 to 193 atoms): 66 to 141 s each on one H100.", "single points in PBEsol, RPBE, optB86b-vdW, in our DFT code, 4 runs (192 to 193 atoms): 13 to 60 s each on one H100.", "relaxations of a reference crystal or molecule in each functional, in our DFT code, 8 runs (1 to 8 atoms): 6 to 19 s each on 8 vCPUs (AMD EPYC).", "a search for single sites' forms with the learned potential PET-MAD-S 1.6, which only proposes structures, 2 runs (192 atoms): 168 to 224 s each on 8 vCPUs (AMD EPYC).", "r²SCAN relaxations of one site, in our DFT code, 2 runs (192 atoms): 141 to 161 s each on 8 vCPUs (Intel Xeon 6975P-C).", "a search for forms and paths with the learned potential PET-MAD-S 1.6, which only proposes structures (193 atoms): 1,122 s on 16 vCPUs (AMD EPYC).", "a stretch of the search for the lowest path, which is many r²SCAN relaxations and elastic bands, in our DFT code (193 atoms): 405 s on one H100."]}